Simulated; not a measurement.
{"formula": "RbPbBi", "space_group": "Imm2", "property": "plasma frequency and Fermi velocity", "method": {"name": "r²SCAN+rVV10", "program": "The DFT code and BoltzTraP2 26.3.1", "known_error": "In our tests on 28 metals, its plasma frequencies missed the measured ones by 13% in the median and were mostly too high, most of all in the magnets Fe and FeSn, at 1.7 and 2.6 times the measured."}, "notes": ["BoltzTraP2 interpolated the bands from 2744 irreducible k-points. The sums over the Fermi surface are at 300 K, without spin–orbit coupling. The plasma frequency is Drude's, unscreened. All electrons are taken to have one mean free path λ, which isn't calculated. Correlations that make electrons heavier are left out."], "values": {"plasma_frequency_eV": 3.96, "rms_fermi_velocity_1e5_m_per_s": 10.6, "resistivity_times_mean_free_path_1e-16_ohm_m2": 33.5, "lowest_plasma_frequency_eV": 0.41, "highest_plasma_frequency_eV": 4.86, "resistivity_times_mean_free_path_along_best_axis_1e-16_ohm_m2": 22.2, "resistivity_times_mean_free_path_along_worst_axis_1e-16_ohm_m2": null}, "structure": {"cell": {"a": 6.848, "b": 6.668, "c": 9.793}, "sites": [["Rb", "2a", 0, 0, 0], ["Rb", "2b", 0, 0.5, 0.2478], ["Pb", "4d", 0, 0.2405, 0.6121], ["Bi", "4c", 0.238, 0, 0.3871]], "relaxed_in": "r²SCAN+rVV10", "starting_structure": "a calculated one, made by putting other elements into a structure from the Materials Project or the Crystallography Open Database and relaxing it with the learned potential PET-OMat"}, "ground_state": {"method": "r²SCAN+rVV10", "program": "dft", "energy_above_hull_meV_per_atom": 0, "magnetic_order": "none"}, "notes_on_the_results": {"notes": ["The plasma frequency is 4.86 eV along b, 4.81 along a and 0.41 along c, with a root mean square of 3.96. On their own k-mesh, these sums have 0.20 states per eV and atom at the Fermi level.", "The resistivity times λ is 22.2 × 10⁻¹⁶ Ω m² along a, 22.6 along b and 2700 along c, with a harmonic mean of 33.5. A product of over 999 isn't given as a value, since it is only rough, and the k-mesh's noise can make it far too low."]}, "run_times": {"this_property": ["r²SCAN+rVV10 single point with band energies (6 atoms, 192 k-points, bands at 64 k-points): 26 s on 4 vCPUs (Intel Xeon).", "r²SCAN+rVV10 single point with band energies, 8 runs (6 atoms, 192 k-points): from 15 s (bands at 171 k-points) to 93 s (bands at 2,744 k-points) on 16 vCPUs (Intel Xeon), summing to 4.6 min.", "BoltzTraP2, band interpolation and Boltzmann transport, 5 runs (6 atoms): from 6 s (2 bands, 64 irreducible k-points) to 61 s (3 bands, 2,744 irreducible k-points) on 4 vCPUs (Intel Xeon), summing to 97 s.", "Together these used 82 vCPU-minutes."]}}